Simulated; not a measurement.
{"formula": "NiRuGa2", "space_group": "Fm-3m", "property": "Mössbauer parameters", "of": {"nucleus": "99Ru"}, "method": {"name": "r²SCAN", "program": "dft", "known_error": "In our tests its isomer shifts missed 11 measured ones by 0.06 mm/s on average, of a range of 1.9."}, "notes": ["The parameters are for atoms at rest. Velocities are for the γ ray of 89.4 keV.", "The isomer shift is against Ru metal, from the density at the nucleus by a straight line that is fitted to the measured shifts of 11 sites. Four of those are complex ions, which we calculated in salts of our own choice."], "values": {"sites": {"Ru": {"isomer_shift_mm_per_s": -0.53, "quadrupole_coupling_mm_per_s": 0}}}, "structure": {"cell": {"a": 5.89}, "sites": [["Ni", "4a", 0, 0, 0], ["Ru", "4b", 0.5, 0.5, 0.5], ["Ga", "8c", 0.25, 0.25, 0.25]], "relaxed_in": "r²SCAN", "starting_structure": "a calculated one from the Alexandria database"}, "ground_state": {"method": "r²SCAN", "program": "dft", "energy_above_hull_meV_per_atom": 59, "magnetic_order": "none"}, "notes_on_the_results": {"notes": ["By Löwdin's projections, Ru's d orbitals hold 7.67 electrons. These counts move charge from anions to cations, so they compare only between sites with like neighbours, and to about 0.03 electron.", "The remaining notes are on the crystal's structure and ground state.", "Another structure of this formula, one from OQMD in space group P4/mmm, lies 50 meV per atom below the crystal."]}, "run_times": {"this_property": ["r²SCAN single point with electric field gradients, 2 runs (4 atoms): 18 s (20×20×20 k-mesh) and 34 s (27×27×27 k-mesh) on 4 vCPUs (Intel Xeon).", "r²SCAN single point (4 atoms, 16×16×16 k-mesh): 17 s on 4 vCPUs (Intel Xeon).", "Together these used 4.6 vCPU-minutes."]}}